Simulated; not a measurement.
{"formula": "Ba8In2Al", "space_group": "Immm", "property": "relaxed structure and formation energy", "method": {"name": "r²SCAN", "program": "dft", "known_error": "On alloys and other crystals with few anions or none in our tests, it missed measured formation enthalpies by 0.05 eV per atom and volumes by 1.5% on average. Its competing phases and elements may have used any of our builds. Put on one zero, their energies agreed within 0.13 meV per atom in nine of ten, but about one magnetic run in fifty ended in another state."}, "notes": ["DFT took every step of the relaxation. No distortion of lower symmetry was looked for, except any that an order of spins or orbitals brings, so the crystal may be unstable against one.", "The hull is built from a list of measured and predicted phases of these elements, in the same method. Most of those were relaxed by a learned potential and then loosely by DFT, which in a few left the potential's cell as it was.", "The states at the Fermi level are averaged over about 0.1 eV.", "A label such as Ba1 counts that element's sites, in the structure's order.", "The formation energy is relative to bcc Ba, tetragonal In and fcc Al.", "Our list of phases has no other structure of this formula, so none was compared."], "caution": "Some of these results are doubtful; see the notes after them.", "structure": {"cell": {"a": 5.922, "b": 9.315, "c": 17.579}, "sites": [["Ba", "4g", 0, 0.3094, 0], ["Ba", "4i", 0, 0, 0.1475], ["Ba", "8l", 0, 0.222, 0.3455], ["In", "4j", 0.5, 0, 0.3112], ["Al", "2b", 0, 0.5, 0.5]], "relaxed_in": "r²SCAN", "before_relaxation": {"source": "a calculated one from the Alexandria database", "space_group": "Immm", "cell": {"a": 5.923, "b": 9.648, "c": 17.411}, "sites": [["Ba", "4g", 0, 0.3159, 0], ["Ba", "4i", 0, 0, 0.1413], ["Ba", "8l", 0, 0.2228, 0.3431], ["In", "4j", 0.5, 0, 0.311], ["Al", "2b", 0, 0.5, 0.5]]}}, "values": {"formation_energy_eV_per_atom": -0.237, "energy_above_hull_meV_per_atom": 65, "cohesive_energy_eV_per_atom": 2.48, "band_gap_eV": 0.0, "states_at_fermi_level_per_eV_per_atom": 0.46, "unenhanced_sommerfeld_coefficient_mJ_per_K2_per_mol_of_atoms": 1.1, "density_g_per_cm3": 4.64, "volume_Å3_per_atom": 44.08, "magnetic_order": "ferromagnetic", "kind_of_order_is_decided_in_this_method": false, "net_moment_μB_per_formula_unit": 1.15, "dimensions_of_bonding": 3, "is_polar": false, "nearest_neighbours_Å": {"Ba–Ba": 3.55, "Ba–In": 3.66, "Ba–Al": 3.75}, "neighbours": {"Ba1": "7 Ba (1 at 3.55, 2 at 3.88 and 4 at 4.03 Å), 2 In at 3.76 Å and 2 Al at 4.13 Å", "Ba2": "8 Ba (2 at 3.88, 4 at 3.94 and 2 at 4.05 Å), 2 Al at 3.94 Å and 2 In at 4.13 Å", "Ba3": "3 In (2 at 3.66 and 1 at 3.78 Å), 1 Al at 3.75 Å and 6 Ba at 3.94 to 4.14 Å", "In": "10 Ba at 3.66 to 4.13 Å", "Al": "12 Ba (4 at 3.75, 4 at 3.94 and 4 at 4.13 Å) [cuboctahedron]"}, "lowest_mixture_of_other_formulas": [{"formula": "Ba28In11", "space_group": "Imm2", "share_of_atoms": 0.645, "formation_energy_eV_per_atom": -0.395, "structure_is_by_analogy": true}, {"formula": "Ba", "share_of_atoms": 0.192}, {"formula": "Ba4Al5", "space_group": "P6_3/mmc", "share_of_atoms": 0.164, "formation_energy_eV_per_atom": -0.292, "structure_is_from": "the Materials Project"}], "energy_above_that_mixture_meV_per_atom": 65, "lower_form_from_a_second_start": {"space_group": "C2/m", "cell": {"a": 21.159, "b": 6.084, "c": 8.423, "beta": 109.29}, "sites": [["Ba", "4i", 0.1, 0, 0.4369], ["Ba", "4i", 0.1631, 0, 0.9515], ["Ba", "4i", 0.2977, 0, 0.7041], ["Ba", "4i", 0.4729, 0, 0.2103], ["In", "4i", 0.3163, 0, 0.3039], ["Al", "2a", 0, 0, 0]]}}, "notes_on_the_results": {"notes": ["A second start reached a lower form with another magnetic state, so the kind of order isn't decided.", "Started from a learned potential's guess instead, DFT relaxes the crystal into another form, with space group C2/m and 46.52 Å³ per atom, which is 55 meV per atom lower, and which the energy above the hull doesn't count. That form is antiferromagnetic, with moments of up to 0.29 μB within atomic spheres.", "Neighbours in that form: Ba1 has 1 Al at 3.59 Å, 2 In at 3.82 Å and 6 Ba (1 at 4.04, 3 at 4.09 and 2 at 4.13 Å). Ba2 has 3 In (1 at 3.60 and 2 at 3.83 Å), 1 Al at 3.61 Å and 6 Ba (1 at 4.05, 3 at 4.09 and 2 at 4.10 Å). Ba3 has 3 In (1 at 3.52 and 2 at 3.87 Å) and 10 Ba at 4.04 to 4.66 Å. Ba4 has 1 In at 3.65 Å, 2 Al at 3.66 Å and 8 Ba (5 at 4.07 to 4.10 and 3 at 4.63 to 4.66 Å). In has 9 Ba at 3.52 to 3.87 Å. Al has 8 Ba (2 at 3.59, 2 at 3.61 and 4 at 3.66 Å) [cube].", "The other values and the later notes are of the crystal, and not of that form.", "The magnetic order is undecided, since a rougher run with opposed spins, which are slight within the atomic spheres, ended near or below parallel spins and wasn't followed up. DFT often gives a metal weak moments that the real one lacks, so this one's may not be real."]}, "run_times": {"relaxation_and_ground_state": ["The learned potential PET-MAD, first guess at the structure, which DFT may not use (11 atoms): 12 s on 4 vCPUs (Intel Xeon).", "r²SCAN single point, 4 runs (11 atoms): from 17 s (96 k-points, light settings) to 36 s (24 k-points, spin-polarised) on 4 vCPUs (Intel Xeon), summing to 1.8 min.", "r²SCAN single point, 23 runs (spin-polarised): from 6 s (11 atoms, 96 k-points, light settings) to 79 s (22 atoms, 64 k-points, light settings) on 16 vCPUs, summing to 11 min.", "r²SCAN relaxation, 18 runs: from 10 s (11 atoms, 192 k-points, 2 steps) to 2.4 min (22 atoms, 36 k-points, spin-polarised, 10 steps) on 16 vCPUs, summing to 16 min.", "r²SCAN single point with band energies (11 atoms, 192 k-points, bands at 108 k-points, spin-polarised): 34 s on 16 vCPUs (AMD EPYC).", "Together these used 7.5 vCPU-hours."]}}